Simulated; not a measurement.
{"formula": "Hf4C2SeS", "space_group": "P-6m2", "property": "plasma frequency and Fermi velocity", "method": {"name": "r²SCAN", "program": "The DFT code and BoltzTraP2 26.3.1", "known_error": "In our tests on 28 metals, its plasma frequencies missed the measured ones by 13% in the median and were mostly too high, most of all in the magnets Fe and FeSn, at 1.7 and 2.6 times the measured."}, "notes": ["BoltzTraP2 interpolated the bands from 375 irreducible k-points. The sums over the Fermi surface are at 300 K, without spin–orbit coupling. The plasma frequency is Drude's, unscreened. All electrons are taken to have one mean free path λ, which isn't calculated. Correlations that make electrons heavier are left out."], "values": {"plasma_frequency_eV": 3.2, "rms_fermi_velocity_1e5_m_per_s": 6.54, "resistivity_times_mean_free_path_1e-16_ohm_m2": 33.5, "lowest_plasma_frequency_eV": 2.52, "highest_plasma_frequency_eV": 3.49, "resistivity_times_mean_free_path_along_best_axis_1e-16_ohm_m2": 28.1, "resistivity_times_mean_free_path_along_worst_axis_1e-16_ohm_m2": 54.4}, "structure": {"cell": {"a": 3.406, "c": 12.22}, "sites": [["Hf", "2g", 0, 0, 0.3525], ["Hf", "2h", "1/3", "2/3", 0.1584], ["C", "2i", "2/3", "1/3", 0.2554], ["Se", "1a", 0, 0, 0], ["S", "1d", "1/3", "2/3", 0.5]], "relaxed_in": "r²SCAN", "starting_structure": "a calculated one from the Open Quantum Materials Database"}, "ground_state": {"method": "r²SCAN", "program": "dft", "energy_above_hull_meV_per_atom": 2, "magnetic_order": "none"}, "notes_on_the_results": {"notes": ["The plasma frequency is 3.49 eV in the ab plane and 2.52 along c, with a root mean square of 3.20. On their own k-mesh, these sums have 0.14 states per eV and atom at the Fermi level.", "The resistivity times λ is 28.1 × 10⁻¹⁶ Ω m² in the ab plane and 54.4 along c, with a harmonic mean of 33.5."]}, "run_times": {"this_property": ["r²SCAN single point with band energies, 2 runs (8 atoms, 576 k-points): 28 s (bands at 72 k-points) and 32 s (bands at 160 k-points) on 4 vCPUs (AMD EPYC).", "r²SCAN single point with band energies, 3 runs (8 atoms, 576 k-points): from 18 s (bands at 375 k-points) to 20 s (bands at 320 k-points) on 16 vCPUs (AMD EPYC), summing to 57 s.", "BoltzTraP2, band interpolation and Boltzmann transport, 3 runs (8 atoms, 5 bands): from 6 s (72 irreducible k-points) to 7 s (375 irreducible k-points) on 4 vCPUs (AMD EPYC), summing to 20 s.", "Together these used 21 vCPU-minutes."]}}